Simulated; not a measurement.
{"formula": "C8H4N2S2", "space_group": "P2_1/c", "property": "spin–orbit splittings at the band edges", "method": {"name": "r²SCAN with spin–orbit coupling", "program": "dft", "known_error": "In our tests on 11 semiconductors with no atom heavier than tellurium, r²SCAN's split-off energies were typically 5% under the measured ones (in Carrier and Wei, arXiv:cond-mat/0403409), while its gaps are usually too narrow, and its spin splittings have had only one test against measurement (Sakano et al., arXiv:1205.3005)."}, "notes": ["The bands, and so the gap, were made self-consistent with spin–orbit coupling, with no atom moved.", "The crystal has an inversion, which with time reversal keeps every level twofold, so no band's spins are split.", "Coordinates of k are in the reciprocal axes of the conventional cell.", "The remaining notes are on the crystal's structure and ground state.", "In a crystal of molecules, the gap in r²SCAN+rVV10 was typically 35 to 45% narrower than by G₀W₀ in our tests."], "values": {"r²SCAN_gap_without_the_coupling_eV": 3.07, "r²SCAN_gap_with_the_coupling_eV": 3.07, "valence_top_at": "Γ", "conduction_bottom_at": "near k = (0.13, 0, −0.35)", "valence_spin_splitting_meV": 0, "valence_spin_splitting_coefficient_α_eV_Å": 0, "conduction_spin_splitting_meV": 0, "conduction_spin_splitting_coefficient_α_eV_Å": 0}, "structure": {"cell": {"a": 3.816, "b": 15.897, "c": 6.937, "beta": 120.06}, "sites": [["C", "4e", 0.0167, 0.0844, 0.0567], ["C", "4e", 0.2971, 0.5527, 0.6504], ["C", "4e", 0.3188, 0.0312, 0.2095], ["C", "4e", 0.3175, 0.7023, 0.5823], ["H", "4e", 0.4062, 0.7323, 0.0991], ["H", "4e", 0.4404, 0.556, 0.1345], ["N", "4e", 0.0077, 0.6694, 0.4116], ["S", "4e", 0.384, 0.1346, 0.6989]], "relaxed_in": "r²SCAN+rVV10", "starting_structure": "a measured one from the Crystallography Open Database"}, "ground_state": {"method": "r²SCAN+rVV10", "program": "dft", "energy_above_hull_meV_per_atom": 226, "magnetic_order": "none"}, "notes_on_the_results": {"notes": ["Without the coupling, neither edge is a threefold level that lies clear of the other bands, so no split-off energy is given."]}, "run_times": {"this_property": ["r²SCAN single point (32 atoms, 24 k-points): 10 s on 4 vCPUs (Intel Xeon).", "r²SCAN single point (32 atoms, 108 k-points): 7 s on 16 vCPUs (AMD EPYC).", "r²SCAN single point with band energies, 2 runs (32 atoms, 24 k-points): 6 s (bands at 16 k-points) and 10 s (bands at 79 k-points) on 16 vCPUs (AMD EPYC).", "r²SCAN+SOC single point with band energies (32 atoms, 24 k-points, with a search for the band edges over many further k-points): 13 s on 16 vCPUs (AMD EPYC).", "Together these used 10 vCPU-minutes."]}}